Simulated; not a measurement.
{"formula": "RhSbAs", "space_group": "P2_1/c", "property": "Mössbauer parameters", "of": {"nucleus": "121Sb"}, "method": {"name": "r²SCAN", "program": "dft", "known_error": "In our tests its isomer shifts missed 16 measured ones by 0.5 mm/s on average, and its quadrupole couplings missed 83 measured ones of various elements, three of them Sb's, by 10% in the median."}, "notes": ["The parameters are for atoms at rest. Velocities are for the γ ray of 37.13 keV. The coupling is eQVzz, for the ground level's tabulated quadrupole moment Q of −543 mb (Stone, IAEA, INDC(NDS)-0833, 2021).", "The isomer shift is against InSb, from the density at the nucleus by a straight line that is fitted to the measured shifts of 16 sites. In our tests that line put InSb itself at +0.47 mm/s, and not at zero. How well it ranks similar crystals hasn't been tested.", "Spin–orbit coupling is left out, which can move the gradients at and beside Sb. In our tests it moved some heavy elements' by next to nothing, and Bi's in Bi₂Se₃ by over half.", "Where the asymmetry is near 1, the signs and Vzz's axis say little."], "caution": "The crystal's structure or ground state is in some doubt; see the notes after the results.", "structure": {"cell": {"a": 6.384, "b": 6.352, "c": 6.433, "beta": 114.83}, "sites": [["Rh", "4e", 0.2152, 0.008, 0.2062], ["Sb", "4e", 0.3445, 0.6285, 0.134], ["As", "4e", 0.1524, 0.1368, 0.8252]], "relaxed_in": "r²SCAN", "starting_structure": "a calculated one from the Materials Project"}, "values": {"sites": {"Sb": {"isomer_shift_mm_per_s": -0.26, "quadrupole_coupling_mm_per_s": 5.14, "Vzz_1e21_V_per_m2": -11.7, "asymmetry": 0.96, "Vzz_axis": "towards a neighbouring Rh"}}}, "ground_state": {"method": "r²SCAN", "program": "dft", "energy_above_hull_meV_per_atom": 0, "magnetic_order": "none"}, "notes_on_the_results": {"notes": ["By Löwdin's projections, Sb's valence shell holds 1.65 s and 3.16 p electrons, of which the p orbital along the axis of Vzz holds 1.13 electrons, and the two across it 1.01 each on average. These counts move charge from anions to cations, so they compare only between sites with like neighbours, and to about 0.03 electron. In our tests an imbalance of under 0.2 electron followed the gradient poorly. In a few test crystals an s electron was worth about −19 mm/s of shift, and a p electron +1.", "The remaining notes are on the crystal's structure and ground state.", "In r²SCAN, a gap as narrow as this crystal's is often half the real one, or less."]}, "run_times": {"this_property": ["r²SCAN single point with electric field gradients (12 atoms, 180 k-points): 26 s on 4 vCPUs (AMD EPYC).", "r²SCAN single point (12 atoms, 180 k-points): 41 s on 4 vCPUs (AMD EPYC).", "Together these used 4.5 vCPU-minutes."]}}